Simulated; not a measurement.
{"film": "amorphous Ga–Zn oxide (Ga:Zn = 1:5)", "defect": "an oxygen vacancy", "method": "Plane-wave PAW DFT in VASP 6.6.1, with the potentials In_d, Ga_d_GW, Zn, O and H, at 450 eV, in a periodic amorphous cell of about 72 metal atoms, made self-consistent at the one k-point (¼, ¼, ¼). Each run begins with a rough one in PBEsol, which in a charged cell gives a BRMIX warning, as it starts from neutral atoms. Every run is a single point at a structure that r²SCAN relaxed in our DFT code, in a cell that a learned potential had quenched. A defect's structure is a minimum from a search about one site. It needn't be the lowest there, nor its charge the stable one. The cell has one defect for about 100 O, and a uniform background cancels any charge. Its O are matched to the perfect film's by the least movement, which also names any vacant site, and a distance from the defect is from the nearest of that site and its H. r²SCAN and LAK are meta-GGAs, and HSE06 is a screened hybrid. A quadrupole coupling, as NMR sees it, is C_Q = eQV_zz/h, where V_zz is the largest principal value in size of the electric field gradient at the nucleus, with the atoms at rest and no spin. η is that tensor's asymmetry, from 0 to 1, and near 1 the sign of C_Q means little. Q is 2.85783 for ²H, −25.58 for ¹⁷O, 772 for ¹¹⁵In, 107 for ⁷¹Ga and 122 for ⁶⁷Zn, in mb (Pyykkö, Mol. Phys. 116, 1328, 2018), the last good to 8%. The cores are frozen, so their polarisation is left out. The atoms described are any H, any hydroxyl's O, the nearest metal to any H on metal and, where electrons are trapped, the nearby metal or pair of metals whose spheres gain most s electrons in r²SCAN. Beside an H, those must also match the metals that hold the electrons in our DFT code. If that leaves no O or no metal, the most changed one is added, which is that within 4 Å whose 1s level the defect moves most, up or down. In, Ga and Zn count as bonded to O within 2.65, 2.35 and 2.5 Å, and to H within 2.45, 2.2 and 2.25, and H to O within 1.3.", "film's_making": "The film is modelled by 7 cubic, periodic and stoichiometric cells of 150 atoms, with no surface and no hydrogen of their own. A learned potential cooled each from a melt, at 30 K/ps from 1,900 to 700 K, at no pressure. Most compositions were cooled more slowly, but those like this one then tend to crystallise. 1 more of this film's cells was dropped for beginning to crystallise. r²SCAN relaxed the cells to zero pressure, though a cube keeps a shear stress of about 1 GPa, and aged them: it put a vacancy (neutral, and +2) or a proton at each O, or a hydride beside each metal atom, relaxed, undid that and relaxed again, and kept any form that was over 0.04 eV lower with no O–O or metal–metal bond. A wider search can still find lower ones. A sputtered or ALD film isn't made so, and its structure may differ.", "known_errors": "Against PySCF's r²SCAN with all electrons in 11 small molecules, the gradients at In, Ga and Zn were on average 10 to 12% too small with the usual potentials, and 2 to 4% with semicore ones, which free the next s and p shells. With either they were about 4% too small at O, and 3% too large at H. In four cells of amorphous InGaZnO₄, semicore potentials raised In's by 10%, Ga's by 9% and Zn's by 4%. No value here is corrected for that. In five defects' cells with the usual potentials, a cutoff of 600 eV or four k-points moved an element's in r²SCAN by under 1% on average. No larger cell was tried, and no second code has repeated a film.", "lab_check": "Against seven measured couplings of Zn, Ga and O in crystalline oxides and hydroxides, r²SCAN's median miss was 20%, which misses our bar of 15%, LAK's 20% and HSE06's 18%. r²SCAN's were 20 to 26% too small at three Ga, 43% at the one Zn, and up to 17% too large at three O. With semicore potentials, which we tried afterwards, its median miss was 18%. We found none at In or H, or in a film.", "series": "Quadrupole couplings: oxygen vacancies in amorphous Ga–Zn oxide (Ga:Zn = 1:5)", "cell": {"name": "cell 2, site 83", "atoms_with_no_defect": "Ga12 Zn60 O78", "side_Å": 12.43, "film's_density_g/cm³": 5.27}, "charge": "+2", "metals_about_the_vacant_site_in_the_perfect_film": "GaZn2", "atoms_within_4_Å_of_the_defect_or_described_below,_by_their_numbers_in_this_cell,_xyz_in_Å": "the vacant site: 0.00 0.00 0.00; Zn 32: -0.92 -2.09 -0.07; Zn 28: 0.81 0.01 2.51; O 73: 2.38 -0.03 -1.19; Zn 37: 2.16 1.55 0.29; O 99: 1.86 -1.15 1.55; Zn 48: 2.09 -1.74 -0.27; O 90: 1.20 2.33 -1.31; Ga 3: 1.51 1.00 -2.50; O 140: -1.65 2.05 1.62; O 80: 0.69 -3.00 -0.56; O 116: -2.26 -1.73 -1.38; O 115: -1.39 -2.47 1.78; O 87: 1.89 1.65 2.27; O 95: 0.13 0.43 -3.52; O 121: -0.71 -0.01 3.60; Ga 9: -3.35 1.55 1.09; O 92: -3.57 -0.31 1.42; Zn 52: -2.23 -1.16 2.94", "about_this_form": ["The film doesn't go back once this defect is undone, so its changes include a lasting rearrangement."], "nuclei": [{"nucleus": "¹⁷O of atom 73", "is": "the most changed O within 4 Å", "neighbours_(and_how_many_O_each_metal_has)": "Ga at 1.88 Å (4 O), Zn at 1.96 Å (4 O), Zn at 2.09 Å (4 O), Zn at 2.18 Å (4 O)", "from_the_defect_Å": 2.66, "in_the_perfect_film": "Ga at 1.84 Å (4 O), Zn at 1.90 Å (4 O), Zn at 1.98 Å (4 O)", "moved_from_there_Å": 0.66, "in_the_perfect_film_in_r²SCAN": {"C_Q_MHz": 4.1, "η": 0.57}, "C_Q_MHz": {"r²SCAN": 3.7, "LAK": 3.37, "HSE06": 3.88}, "η": {"r²SCAN": 0.23, "LAK": 0.29, "HSE06": 0.21}}, {"nucleus": "⁶⁷Zn of atom 32", "is": "the most changed metal within 4 Å", "neighbours": "O at 1.91, 1.91 and 1.95 Å; nearest metal Zn at 2.82 Å", "from_the_defect_Å": 2.28, "in_the_perfect_film": "O at 1.93, 1.97, 1.99 and 2.04 Å; nearest metal Ga at 2.97 Å", "moved_from_there_Å": 0.35, "in_the_perfect_film_in_r²SCAN": {"C_Q_MHz": 9.6, "η": 0.25}, "C_Q_MHz": {"r²SCAN": 49.9, "LAK": 50.8, "HSE06": 50.4}, "η": {"r²SCAN": 0.14, "LAK": 0.14, "HSE06": 0.16}}], "other_atoms_within_4_Å": {"columns": "the atom (and its neighbours), its distance from the defect in Å, C_Q in MHz in the perfect film in r²SCAN, the same here in r²SCAN, LAK and HSE06, and η here in r²SCAN", "rows": ["Zn 28 (3 O, was 4 O) 2.64 -23.4 53.7 54.4 54.5 0.49", "Zn 37 (4 O, was 3 O) 2.67 49.5 25.3 25.7 25.5 0.73", "O 99 (Zn3) 2.68 3.07 4.14 3.78 4.35 0.54", "Zn 48 (4 O) 2.74 20.1 16.1 16.2 16.8 0.85", "O 90 (GaZn3) 2.93 2.19 -2.97 -2.92 -3.04 0.64", "Ga 3 (4 O) 3.09 -13.5 25.8 25.9 27.0 0.72", "O 140 (GaZn2) 3.09 4.63 -3.66 -3.45 -3.80 0.94", "O 80 (GaZn2) 3.13 3.46 4.65 4.40 4.79 0.50", "O 116 (Zn4) 3.16 -1.80 -2.63 -2.42 -2.69 0.45", "O 115 (Zn4) 3.35 -1.82 2.47 2.38 2.54 0.83", "O 87 (GaZn3) 3.38 -3.87 -3.31 -3.20 -3.44 0.25", "O 95 (Ga2Zn) 3.55 5.34 5.32 4.89 5.53 0.42", "O 121 (Zn4) 3.67 -1.32 2.21 2.13 2.26 0.81", "Ga 9 (4 O) 3.85 -10.9 11.0 11.0 11.5 0.74", "O 92 (GaZn3) 3.86 -2.90 -2.70 -2.56 -2.83 0.21", "Zn 52 (5 O) 3.87 16.6 15.7 16.0 16.0 0.67"]}, "run_times": ["r²SCAN ground state, with core levels and field gradients, in VASP, 2 runs (149 to 150 atoms): 537 to 541 s each on 16 vCPUs (AMD EPYC).", "LAK ground state, with core levels and field gradients, in VASP (149 atoms): 612 s on 16 vCPUs (AMD EPYC).", "HSE06 ground state, with core levels and field gradients, in VASP (149 atoms): 2,427 s on 16 vCPUs (Intel Xeon)."]}